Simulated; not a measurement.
{"reaction": "NbCl5(NCMe) → NbCl5 + MeCN", "what": "Loss of NCMe from (acetonitrile)pentachloroniobium as a neutral molecule, in the gas", "ligands": {"NCMe": "acetonitrile"}, "about": "Each species is calculated as one uncharged molecule in vacuum, in its lowest form found, whatever its form in a real solid, liquid or vapour. Molecules are chosen to fill series, and some have never been made.", "series": ["Loss of NCMe from MCl5(NCMe) as a neutral molecule, in the gas", "Loss of L from NbCl5L as a neutral molecule, in the gas"], "method": {"program": "The DFT code, in Gaussian basis sets, with all electrons and scalar relativity (X2C).", "structures": "Shapes, conformers and spins were searched with the learned potential OrbMol-v2. The lowest few of each spin were then relaxed in PBE0-D3(BJ), which also gave the harmonic vibrations. That used x2c-TZVPPall on C and H, and the energies' basis on other atoms.", "energies": "Single points on those structures, each with a search for lower electronic states, in x2c-TZVPPall (quadruple zeta from K on) with added diffuse functions, and with no counterpoise correction. Open shells are unrestricted, and so is a singlet where that lowers it. Each species has the spin that is lowest in ωB97M-V, which is the main method. ωB97M(2) is a double hybrid.", "CCSD(T)": "On restricted Hartree–Fock orbitals, in x2c-TZVPPall, plus MP2's change on going to x2c-QZVPPall with added diffuse functions. Hf to Hg instead have cc-pwCVTZ-PP and cc-pwCVQZ-PP, with core potentials. The valence is correlated, with any shells just under it, and the rest is frozen. It isn't extrapolated to a complete basis.", "thermal_terms": "An ideal gas at 1 bar, of rigid rotors with PBE0-D3(BJ)'s unscaled harmonic vibrations. The entropy of modes under about 100 cm⁻¹ is damped by Grimme's formula. Only one conformer counts, so entropies and free energies of floppy molecules are rough. All the methods share these terms, and the spin–orbit shift.", "charges_and_bond_orders": "Intrinsic charges and spin populations come from the DFT code's own form of intrinsic atomic orbitals, and bond orders are Wiberg–Mayer indices in similar orbitals.", "spin_orbit_coupling": "Its shift is that of self-consistent two-component PBE0, in a triple-zeta basis with spin–orbit core potentials on heavy atoms. A light degenerate radical has its first-order lowering instead, and a free F, Cl or Br atom has its hydride's shift plus that lowering (an atom's from the DFT code's built-in PBE atom)."}, "check_against_measurements": "This reaction counts as unchecked, as the check had too few cases like it. On 25 measured binding enthalpies of neutral ligands (mostly CO on transition metals, and amines and ethers on group 13), ωB97M-V is off by a mean of 13 kJ/mol (12%), and misses the marks that were set beforehand.", "check_of_the_search": "Of 139 random reactions that were searched again, with 2.5 times the effort and other random starts, 0 of 263 species and 2 of 32 saddles came out over 4 kJ/mol lower. The largest fall in a barrier was 41 kJ/mol (13%). The reaction enthalpies moved by a mean of 0.1 kJ/mol (0.04%). That leaves out 1 whose repeat hadn't ended.", "products_less_reactants": {"enthalpy_at_298_K_kJ_per_mol": {"ωB97M-V": 69.4, "PBE0-D3(BJ)": 68.7, "r²SCAN-D4": 69.0, "ωB97M(2)": 73.4, "CCSD(T)": 70.5}, "agreement": "The 5 values agree on its sign. They span 5 kJ/mol, or 7% of ωB97M-V's.", "its_parts_kJ_per_mol": {"ωB97M-V electronic energy": 75.3, "spin–orbit shift": -0.1, "PBE0-D3(BJ) zero-point energy": -4.5, "heating to 298 K": -1.3}, "PBE0-D3(BJ)_entropy_at_298_K_J_per_mol_K": 141, "ωB97M-V_Gibbs_energy_at_1_bar_kJ_per_mol": {"298 K": 27, "500 K": -3, "700 K": -33}, "D3(BJ)_dispersion's_part_of_PBE0's_value_kJ_per_mol": 13.8}, "the_broken_bond_in_PBE0-D3(BJ)": {"ligand": "NCMe", "distances_Å": {"Nb–N": 2.299}, "bond_order": 0.32, "relaxed_force_constant_N_per_m": 89, "ligand's_intrinsic_charge_e": 0.18, "ligand's_Bader_charge_e": 0.07, "electronic_energy_to_part_the_unrelaxed_fragments_kJ_per_mol": 105, "their_relaxation_afterwards_kJ_per_mol": {"the rest": -30, "the ligand": -1}}, "ceilings_on_the_rate": {"method": "A rough ceiling, as no path was searched: the equilibrium constant, times the rate at which the two products would rejoin if every collision of hard spheres 5 Å across did so, and at most kT/h. A barrier to rejoining, a change of spin or the need to line up makes the real rate lower, perhaps by powers of ten. It's the forward rate alone, in the high-pressure limit, so a small molecule at a reactor's pressure can be far slower, and a surface far faster. The rates aren't checked against measurements, and an error of 10 kJ/mol changes one 8-fold at 300 °C. The methods share their entropies, whose error can be tenfold too, and isn't in the spread.", "200 °C": {"log10_of_the_rate_per_s": {"ωB97M-V": 9.7, "PBE0-D3(BJ)": 9.8, "r²SCAN-D4": 9.8, "ωB97M(2)": 9.3, "CCSD(T)": 9.6}, "spread_across_methods_in_powers_of_ten": 0.5, "in_ωB97M-V": {"set_by": "the products' parting", "ΔH_kJ_per_mol": 67, "log10_of_the_prefactor_of_exp(−ΔH/RT)_per_s": 17.1}}, "300 °C": {"log10_of_the_rate_per_s": {"ωB97M-V": 11.1, "PBE0-D3(BJ)": 11.1, "r²SCAN-D4": 11.1, "ωB97M(2)": 10.7, "CCSD(T)": 11.0}, "spread_across_methods_in_powers_of_ten": 0.4, "in_ωB97M-V": {"set_by": "the products' parting", "ΔH_kJ_per_mol": 65, "log10_of_the_prefactor_of_exp(−ΔH/RT)_per_s": 17.0}}, "400 °C": {"log10_of_the_rate_per_s": {"ωB97M-V": 12.0, "PBE0-D3(BJ)": 12.1, "r²SCAN-D4": 12.0, "ωB97M(2)": 11.7, "CCSD(T)": 11.9}, "spread_across_methods_in_powers_of_ten": 0.4, "in_ωB97M-V": {"set_by": "the products' parting", "ΔH_kJ_per_mol": 63, "log10_of_the_prefactor_of_exp(−ΔH/RT)_per_s": 16.9}}}, "species": [{"species": "NbCl5(NCMe)", "name": "(acetonitrile)pentachloroniobium", "formula": "C2H3Cl5NNb", "spin": "singlet", "starts_relaxed": {"by the learned potential": 48, "by DFT, until clearly higher": 1}, "in_PBE0-D3(BJ)": {"bonds_to_the_centre": [{"ligand": "Cl", "count": 4, "distances_Å": {"Nb–Cl": 2.324}, "bond_order": 0.92, "relaxed_force_constant_N_per_m": 196, "ligand's_intrinsic_charge_e": -0.31}, {"ligand": "Cl", "count": 1, "distances_Å": {"Nb–Cl": 2.258}, "bond_order": 1.08, "relaxed_force_constant_N_per_m": 264, "ligand's_intrinsic_charge_e": -0.23}, {"ligand": "NCMe", "count": 1, "distances_Å": {"Nb–N": 2.299}, "bond_order": 0.32, "relaxed_force_constant_N_per_m": 89, "ligand's_intrinsic_charge_e": 0.18}], "angles_degrees": {"Cl–Nb–Cl": [89, 98, 164], "Cl–Nb–N": [82, 180]}, "centre's_charge_e": {"intrinsic": 1.3, "Bader": 2.52}, "dipole_moment_D": 7.51, "highest_filled_level_eV": -8.15, "orbital_gap_eV": 4.54, "zero_point_energy_kJ_per_mol": 141.4, "entropy_at_298_K_J_per_mol_K": 495, "strongest_harmonic_infrared_bands_[cm⁻¹,km/mol]": [[213, 22], [387, 460], [420, 146], [1455, 27], [2444, 110]], "atoms_Å": "Nb 0.000 0.000 0.000; Cl -1.442 1.645 0.786; Cl 1.079 -1.581 -1.319; Cl -1.610 -1.593 0.517; Cl 1.245 1.658 -1.048; Cl 1.266 -0.219 1.856; C -2.744 0.461 -4.011; C -1.933 0.329 -2.827; N -1.291 0.223 -1.889; H -3.366 1.353 -3.931; H -2.101 0.546 -4.887; H -3.384 -0.416 -4.115"}}, {"species": "NbCl5", "name": "niobium pentachloride", "formula": "Cl5Nb", "spin": "singlet", "starts_relaxed": {"by the learned potential": 16, "by DFT, until clearly higher": 3}, "in_PBE0-D3(BJ)": {"bonds_to_the_centre": [{"ligand": "Cl", "count": 3, "distances_Å": {"Nb–Cl": 2.263}, "bond_order": 1.06, "relaxed_force_constant_N_per_m": 229, "ligand's_intrinsic_charge_e": -0.23}, {"ligand": "Cl", "count": 2, "distances_Å": {"Nb–Cl": 2.312}, "bond_order": 0.95, "relaxed_force_constant_N_per_m": 216, "ligand's_intrinsic_charge_e": -0.3}], "angles_degrees": {"Cl–Nb–Cl": [90, 120, 180]}, "centre's_charge_e": {"intrinsic": 1.28, "Bader": 2.43}, "dipole_moment_D": 0.0, "highest_filled_level_eV": -9.15, "orbital_gap_eV": 4.86, "zero_point_energy_kJ_per_mol": 17.7, "entropy_at_298_K_J_per_mol_K": 394, "strongest_harmonic_infrared_bands_[cm⁻¹,km/mol]": [[146, 7], [176, 6], [404, 246], [438, 264]], "atoms_Å": "Nb 0.000 0.000 0.000; Cl -1.418 -1.744 0.259; Cl -1.399 1.328 1.274; Cl 1.399 -1.327 -1.276; Cl -0.253 1.413 -1.749; Cl 1.671 0.332 1.489"}}, {"species": "MeCN", "name": "acetonitrile", "formula": "C2H3N", "smiles": "CC#N", "spin": "singlet"}], "run_times": ["search over shapes, conformers and spins, with the learned potential OrbMol-v2, 3 runs (6 to 12 atoms): 12 to 78 s each on 4 vCPUs (AMD EPYC).", "PBE0-D3(BJ) relaxations and vibrations, in the DFT code (12 atoms): 376 s on 8 vCPUs (AMD EPYC).", "single points in four functionals, with PBE0's charges and bond orders, in the DFT code (12 atoms): 148 s on 8 vCPUs (AMD EPYC).", "PBE0-D3(BJ) relaxations and vibrations, in the DFT code, 2 runs (6 atoms): 22 to 376 s each on 4 vCPUs (AMD EPYC).", "single points in four functionals, with PBE0's charges and bond orders, in the DFT code, 2 runs (6 atoms): 14 to 69 s each on 4 vCPUs (AMD EPYC).", "PBE0 single points without and with spin–orbit coupling, in the DFT code (12 atoms): 27 s on 8 vCPUs (AMD EPYC).", "CCSD(T) in a triple-zeta basis, and MP2 in a quadruple-zeta one, in the DFT code, 2 runs (6 to 12 atoms): 39 to 468 s each on 16 vCPUs (AMD EPYC).", "PBE0 single points without and with spin–orbit coupling, in the DFT code, 2 runs (6 atoms): 4 to 12 s each on 4 vCPUs (AMD EPYC).", "CCSD(T) in a triple-zeta basis, and MP2 in a quadruple-zeta one, in the DFT code (6 atoms): 6 s on 4 vCPUs (AMD EPYC).", "PBE0-D3(BJ) single points of the two unrelaxed fragments, in the DFT code (6 atoms): 16 s on 4 vCPUs (AMD EPYC)."]}